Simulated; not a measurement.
{"formula": "BaEu2ZnO5", "space_group": "Pnma", "property": "relaxed structure and formation energy", "method": {"name": "r²SCAN", "program": "dft", "known_error": "On oxides and halides in our tests, it missed measured formation enthalpies by 0.07 eV per atom and volumes by 1% on average. Its competing phases and elements may have used any of our builds. Put on one zero, their energies agreed within 0.13 meV per atom in nine of ten, but about one magnetic run in fifty ended in another state."}, "notes": ["A learned potential took the relaxation's first steps, and DFT finished it. No distortion of lower symmetry was looked for, except any that an order of spins or orbitals brings, so the crystal may be unstable against one.", "The hull is built from a list of measured and predicted phases of these elements, in the same method. Most of those were relaxed by a learned potential and then loosely by DFT, which in a few left the potential's cell as it was.", "A label such as Eu1 counts that element's sites, in the structure's order.", "Our list of phases has no other structure of this formula, so none was compared.", "r²SCAN puts Eu's filled 4f levels too high, which narrows the gap of a compound of divalent Eu or closes it, and its volume can be 5% too small. It also binds trivalent Eu too weakly, by about 0.6 eV for each Eu atom beyond its usual error, in our test against measurement.", "Beside the open 4f shell of trivalent Ce, Eu or Yb, the gap in r²SCAN usually opens at the 4f levels, and was 4 to 8 times too narrow in our tests on five oxides.", "r²SCAN can choose the wrong magnetic order, or give one to a crystal that really has none."], "caution": "Some of these results are doubtful; see the notes after them.", "values": {"formation_energy_eV_per_atom": -2.753, "energy_above_hull_meV_per_atom": 1, "cohesive_energy_eV_per_atom": 5.21, "band_gap_eV": 0.25, "gap_is_direct": false, "least_direct_gap_eV": 0.29, "density_g_per_cm3": 7.48, "volume_Å3_per_atom": 14.47, "magnetic_order": "ferromagnetic", "kind_of_order_is_decided_in_this_method": true, "net_moment_μB_per_formula_unit": 12.0, "dimensions_of_bonding": 3, "is_polar": false, "nearest_neighbours_Å": {"Zn–O": 1.98, "Eu–O": 2.33, "Ba–O": 2.67}, "neighbours": {"Ba": "11 O at 2.67 to 3.29 Å and 1 Zn at 3.24 Å", "Eu1 and Eu2": "7 O at 2.33 to 2.44 Å and 1 Zn at 2.86 to 3.10 Å", "Zn": "5 O (1 at 1.98, 2 at 2.02 and 2 at 2.14 Å) and 2 Eu at 2.86 and 3.10 Å [ZnO₅ square pyramid]", "O1": "1 Zn at 1.98 Å, 2 Eu at 2.39 and 2.44 Å and 3 Ba (1 at 2.67 and 2 at 2.89 Å)", "O2 and O3": "1 Zn at 2.02 to 2.14 Å, 3 Eu at 2.33 to 2.43 Å and 2 Ba at 2.92 to 3.29 Å"}, "shortest_distances_of_other_pairs_Å": {"Eu–Eu": 3.38, "Ba–Eu": 3.56, "Ba–Ba": 3.96}, "lowest_mixture_of_other_formulas": [{"formula": "Ba5Eu8Zn4O21", "space_group": "I4/m", "share_of_atoms": 0.844, "formation_energy_eV_per_atom": -2.762, "structure_is_from": "the Materials Project"}, {"formula": "Eu2O3", "space_group": "Ia-3", "share_of_atoms": 0.111, "formation_energy_eV_per_atom": -3.137}, {"formula": "ZnO", "space_group": "P6_3mc", "share_of_atoms": 0.044, "formation_energy_eV_per_atom": -1.636, "structure_is_from": "the Materials Project"}], "energy_above_that_mixture_meV_per_atom": 1}, "measured": ["Measured at an unlisted temperature: a = 12.536 Å, b = 5.791 Å and c = 7.179 Å (Kaduk et al., Journal of Research of the National Institute of Standards and Technology, 1999; COD 1521348). The relaxed volume is the same. In the measured cell, the relaxed fractional coordinates put every atom within 0.14 Å of its measured place.", "Measured: volume 14.48 Å³/atom (diffraction)."], "structure": {"cell": {"a": 12.522, "b": 5.778, "c": 7.2}, "sites": [["Ba", "4c", 0.0998, 0.25, 0.073], ["Eu", "4c", 0.2092, 0.25, 0.6166], ["Eu", "4c", 0.4263, 0.25, 0.895], ["Zn", "4c", 0.3506, 0.25, 0.3052], ["O", "4c", 0.4017, 0.25, 0.5651], ["O", "8d", 0.0655, 0.5052, 0.6688], ["O", "8d", 0.2253, 0.004, 0.353]], "relaxed_in": "r²SCAN", "before_relaxation": {"source": "a measured one from the Crystallography Open Database", "space_group": "Pnma", "cell": {"a": 12.536, "b": 5.791, "c": 7.179}, "sites": [["Ba", "4c", 0.0991, 0.25, 0.0762], ["Eu", "4c", 0.2075, 0.25, 0.6182], ["Eu", "4c", 0.4253, 0.25, 0.8977], ["Zn", "4c", 0.3503, 0.25, 0.3092], ["O", "4c", 0.4022, 0.25, 0.5833], ["O", "8d", 0.0632, 0.5052, 0.6662], ["O", "8d", 0.2216, 0.0025, 0.353]]}}, "notes_on_the_results": {"notes": ["Through its 11 O, Ba shares faces with 2 Ba, 6 Eu and 3 Zn, edges with 3 Eu and 1 Zn, and corners with 6 Ba and 5 Eu. Through its 7 O, Eu1 shares faces with 3 Ba, 1 Eu and 1 Zn, edges with 1 Ba, 3 Eu and 2 Zn, and corners with 3 Ba and 4 Eu. Through its 7 O, Eu2 shares faces with 3 Ba and 1 Eu, edges with 2 Ba, 5 Eu and 1 Zn, and corners with 2 Ba and 5 Zn. Through its 5 O, Zn shares faces with 3 Ba and 1 Eu, edges with 1 Ba and 3 Eu, and corners with 5 Eu.", "The formation energy is relative to bcc Ba, distorted bcc Eu (antiferromagnetic in r²SCAN), hcp Zn and O₂ molecules.", "The relaxed crystal is itself among the listed phases, one from the Materials Project, and the Materials Project or the COD lists a sample in its space group.", "Its Eu has a moment of about 6 μB, which marks it as trivalent, or nearly so. The real trivalent ion has no moment in its ground state, since its orbital moment, which is left out here, cancels its spin. r²SCAN also puts its one empty majority-spin 4f level at or just above the Fermi level, which closes any real gap or makes it far too narrow.", "The band gap is indirect, from the zone-boundary point k = (0, 0.5, 0) to a point near k = (0, 0.19, 0). Both edges of the gap belong to the majority spin. The least direct gap within one spin lies at a point near k = (0, 0.38, 0). Here k is in the reciprocal axes of the conventional cell."]}, "run_times": {"relaxation_and_ground_state": ["The learned potential PET-OMat, first guess at the structure, which DFT may not use (36 atoms): 14 s on 4 vCPUs (AMD EPYC).", "r²SCAN single point (36 atoms, 16 k-points, spin-polarised): 56 s on 4 vCPUs (AMD EPYC).", "r²SCAN single point, 5 runs (spin-polarised): from 30 s (36 atoms, 80 k-points) to 2.0 min (72 atoms, 48 k-points) on 16 vCPUs (AMD EPYC), summing to 5.6 min.", "r²SCAN relaxation (36 atoms, 40 k-points, spin-polarised, 5 steps): 41 s on 16 vCPUs (AMD EPYC).", "r²SCAN single point, 55 runs (spin-polarised): from 18 s (36 atoms, 40 k-points, light settings) to 87 s (36 atoms, 96 k-points) on 16 vCPUs (AMD EPYC), summing to 32 min.", "r²SCAN single point with band energies, 2 runs (36 atoms, 96 k-points, spin-polarised): 48 s (bands at 19 k-points) and 91 s (bands at 79 k-points) on 16 vCPUs (AMD EPYC).", "Together these used 11 vCPU-hours."]}}